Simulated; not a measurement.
{"material": "amorphous Sb₆₀Se₂₀Te₂₀", "family": "selector and phase-change alloys", "design": {"base": "Sb", "second": "Se", "second_percent": 20, "third": "Te", "third_percent": 20, "fourth": null, "fourth_percent": 0}, "nominal_atomic_percent": {"Sb": 60.0, "Se": 20.0, "Te": 20.0}, "method": "One cell of this glass, which learned potentials quenched from the melt and DFT then relaxed. One cell's values scatter about the glass's. The melts were cooled under a load, which was chosen to bring six trial glasses near their measured densities. So fast a quench leaves more disorder than a real glass has, and the composition may really crystallise or unmix. VASP then calculated the cells in r²SCAN+rVV10 at one k-point, without spin. A cell counts as relaxed if no force is over 0.15 eV/Å. A learned potential proposes how the ions follow a strain or a field, and directions in which it slides are pinned. That can leave one cell's modulus a fifth too high. The moduli are Voigt's averages, an upper bound. Neighbours are counted within 0.4 Å of the sum of their covalent radii but not across four-membered rings, and their means are over the atoms. The mean bond length averages each kind of bond's median. The formation energy is from the elements' crystals and molecules, whose runs had their own cutoff and k-meshes, with no correction. The electrons' responses are plain r²SCAN's. The spectrum is of independent electrons on a finer mesh, with the empty bands raised by HSE06's shift. Tauc's line is fitted where α is 100,000 to 400,000 per cm. The index is at 1550 nm, from that spectrum alone. The index leaves out the defects' absorption, below the Tauc gap or under 0.25 eV in r²SCAN. A nearly gapless cell's index can be a fifth from the others'.", "check_against_measurements": {"summary": "Against measurements on chalcogenide films and glasses, this method's mean error, and its root-mean-square error in a change, were: density 3% low and 4% (32 cases, and 1 with no value); Young's modulus 14% low and 20% (32 cases); index 7% high and 11% (18 cases); dielectric constant κ 4% high and 24% (8 cases, and 2 with no value); Tauc gap 22% low and 29% (27 cases). Over amorphous materials of all sorts, they were 1% high and 2% for 50 bond lengths, and 1% high and 13% for 53 coordination numbers. Between like materials the Tauc gap did no better than predicting no change. There were too few cases to judge dielectric constant κ. No formation energy or thermal conductivity was compared.", "properties": {"density": {"bar": "met", "least_change_taken_as_resolved": "10%"}, "Young's modulus": {"bar": "missed, with an error in a change of 20%, against a bar of 13% and 44% for predicting no change", "least_change_taken_as_resolved": "22%"}, "refractive index": {"bar": "missed, with an error in a change of 11%, against a bar of 3.5% and 22% for predicting no change", "least_change_taken_as_resolved": "13%"}, "mean bond length": {"bar": "missed, with an error in a change of 2.7% among films, against a bar of 2% and 22% for predicting no change", "least_change_taken_as_resolved": "4%"}, "mean coordination number": {"bar": "missed, with an error in a change of 13% (15% among films), against a bar of 10% and 69% for predicting no change", "least_change_taken_as_resolved": "17%"}}, "failed": {"Tauc gap, between like materials": "an error in a change of 29%, against a bar of 9% and 24% for predicting no change"}}, "atoms_in_the_cell": {"Sb": 60, "Se": 20, "Te": 20}, "density_g_per_cm3": 5.835, "youngs_modulus_gpa": 25.241, "mean_coordination": 2.74, "mean_bond_length_angstrom": 2.838, "formation_energy_ev_per_atom": -0.011, "bulk_modulus_gpa": 19.623, "shear_modulus_gpa": 9.816, "failures": [], "structure_from_the_learned_potential": {"cubic_cell_side_angstrom": 14.531, "positions_angstrom": {"Sb": [[7.97, 7.875, 0.03], [10.465, 2.82, 11.852], [3.922, 5.442, 0.372], [14.03, 10.548, 11.277], [6.272, 5.838, 1.992], [3.15, 13.462, 6.235], [9.877, 7.485, 7.238], [2.398, 4.054, 2.395], [4.626, 2.584, 13.323], [0.032, 10.861, 7.194], [3.555, 3.8, 10.972], [7.112, 9.186, 10.903], [5.196, 13.883, 3.594], [6.572, 2.162, 4.224], [1.76, 5.102, 12.794], [12.889, 6.933, 12.983], [4.582, 10.844, 0.343], [6.955, 6.569, 5.793], [14.481, 7.786, 10.589], [6.652, 5.155, 11.773], [0.516, 2.786, 0.508], [5.173, 4.697, 4.386], [13.051, 4.797, 8.272], [2.806, 0.625, 14.51], [10.548, 6.735, 11.176], [9.588, 9.146, 12.422], [11.689, 0.52, 10.569], [11.032, 1.667, 1.42], [12.53, 3.986, 14.246], [1.0, 12.414, 0.987], [7.779, 2.951, 10.266], [4.229, 11.942, 11.29], [7.366, 13.956, 1.642], [9.711, 3.912, 2.643], [7.884, 10.029, 4.17], [7.444, 3.466, 0.921], [5.646, 12.923, 7.976], [9.296, 2.272, 5.002], [2.557, 7.701, 11.746], [13.408, 0.845, 13.009], [1.761, 7.059, 7.97], [1.454, 8.274, 4.487], [11.681, 7.292, 4.854], [10.174, 12.835, 6.854], [7.952, 13.124, 10.046], [11.733, 4.478, 5.718], [6.555, 0.878, 11.858], [14.491, 1.172, 6.533], [5.917, 1.369, 6.913], [9.671, 14.382, 3.412], [12.39, 5.475, 2.215], [11.279, 10.764, 10.197], [0.937, 8.331, 0.443], [13.702, 1.44, 2.683], [11.53, 10.326, 1.837], [13.68, 12.198, 4.715], [13.165, 12.66, 13.857], [1.372, 2.176, 9.936], [14.379, 10.178, 2.424], [8.855, 5.296, 13.616]], "Se": [[12.388, 14.42, 5.524], [12.22, 12.486, 8.468], [1.099, 4.503, 7.802], [11.771, 12.993, 1.485], [4.795, 13.45, 14.11], [3.835, 6.93, 9.599], [12.833, 9.638, 13.416], [5.837, 8.1, 13.017], [3.826, 1.704, 2.237], [13.972, 7.888, 6.176], [3.058, 6.533, 5.732], [11.238, 7.411, 0.986], [2.081, 10.82, 13.74], [6.697, 11.723, 12.146], [12.529, 2.237, 8.133], [11.735, 7.94, 9.029], [9.724, 4.905, 7.48], [2.336, 10.214, 6.14], [3.34, 1.516, 6.523], [0.403, 6.334, 2.295]], "Te": [[8.81, 6.938, 3.667], [4.571, 10.452, 8.883], [4.303, 0.044, 10.087], [1.248, 13.187, 8.319], [7.149, 12.594, 5.357], [1.22, 14.464, 11.803], [7.557, 6.63, 9.548], [10.294, 12.889, 11.958], [11.111, 10.59, 4.678], [8.635, 10.776, 8.409], [3.495, 8.035, 1.666], [14.046, 3.862, 11.289], [9.169, 0.64, 8.199], [5.443, 8.809, 4.926], [9.044, 1.181, 13.646], [1.28, 14.122, 4.062], [7.756, 11.12, 1.468], [3.716, 11.411, 2.936], [5.802, 3.784, 8.229], [14.45, 3.383, 4.591]]}}, "structure_relaxed_by_dft": {"cubic_cell_side_angstrom": 14.82, "positions_angstrom": {"Sb": [[8.237, 7.943, 14.804], [10.717, 2.772, 11.897], [3.964, 5.732, 0.413], [14.317, 10.688, 11.565], [6.427, 5.974, 1.994], [3.153, 13.885, 6.491], [10.158, 7.616, 7.139], [2.158, 4.499, 2.395], [4.639, 2.537, 13.569], [14.811, 11.148, 7.247], [3.602, 3.825, 11.235], [7.172, 9.187, 11.178], [5.102, 14.46, 3.5], [6.477, 2.349, 4.42], [1.772, 5.171, 13.011], [13.178, 7.079, 13.04], [4.692, 11.099, 0.377], [7.026, 6.878, 5.859], [14.711, 7.955, 10.705], [6.876, 5.21, 12.061], [0.627, 2.762, 0.554], [5.229, 4.986, 4.415], [13.354, 4.898, 8.273], [2.848, 0.5, 14.703], [10.809, 6.895, 11.255], [9.717, 9.227, 12.604], [11.944, 0.368, 10.781], [11.37, 1.783, 1.319], [12.813, 3.822, 14.594], [0.903, 12.727, 1.08], [7.88, 2.864, 10.635], [4.357, 12.14, 11.64], [7.356, 14.437, 1.612], [9.889, 3.841, 2.755], [8.19, 10.415, 4.004], [7.644, 3.62, 0.911], [5.817, 13.034, 8.325], [9.249, 2.167, 5.037], [2.485, 7.789, 11.976], [13.658, 0.715, 13.215], [1.843, 7.1, 8.157], [1.523, 8.497, 4.725], [12.087, 7.287, 4.931], [10.343, 12.918, 7.128], [8.141, 13.236, 10.348], [11.959, 4.484, 5.79], [6.589, 0.798, 12.257], [14.61, 1.209, 6.67], [5.95, 1.432, 7.105], [9.475, 14.424, 3.648], [12.684, 5.538, 2.167], [11.555, 10.905, 10.471], [1.044, 8.765, 0.332], [14.044, 1.373, 2.704], [11.832, 10.535, 1.967], [13.889, 12.517, 4.811], [13.347, 12.834, 14.203], [1.379, 2.28, 10.109], [14.711, 10.389, 2.513], [9.137, 5.345, 13.882]], "Se": [[12.54, 14.652, 5.717], [12.486, 12.555, 8.68], [1.16, 4.559, 7.845], [11.998, 13.217, 1.565], [4.904, 13.658, 14.268], [3.838, 7.032, 9.85], [13.168, 9.662, 13.71], [6.018, 8.109, 13.357], [3.866, 1.558, 2.15], [14.287, 7.988, 6.341], [3.319, 6.956, 6.026], [11.609, 7.522, 0.973], [2.032, 11.156, 14.1], [6.85, 11.786, 12.366], [12.836, 2.329, 8.41], [11.862, 8.195, 9.148], [10.044, 5.098, 7.636], [2.307, 10.585, 6.121], [3.339, 1.634, 6.976], [0.379, 6.513, 2.206]], "Te": [[8.993, 7.122, 3.847], [4.527, 10.693, 9.154], [4.47, 14.716, 10.278], [1.092, 13.506, 8.417], [7.577, 12.978, 5.278], [1.248, 14.816, 11.992], [7.751, 6.65, 9.804], [10.573, 13.11, 12.224], [11.404, 10.786, 4.775], [8.789, 10.954, 8.726], [3.526, 8.247, 1.735], [14.429, 4.014, 11.427], [9.381, 0.437, 8.438], [5.798, 9.338, 5.097], [9.291, 1.315, 13.835], [1.334, 14.438, 4.313], [7.719, 11.621, 1.304], [3.77, 11.883, 2.885], [6.336, 3.863, 8.372], [14.62, 3.386, 4.594]]}}, "run_times": ["melt and quench on a learned NEP in LAMMPS, and an anneal on PET-MAD-S 1.6, 6 runs (100 atoms): 727 to 1,732 s each on 4 vCPUs (AMD EPYC, Intel Xeon).", "r²SCAN+rVV10 relaxation in VASP, 6 runs (100 atoms): 741 to 1,430 s each on 16 vCPUs (AMD EPYC, Intel Xeon).", "r²SCAN response to a field in VASP (100 atoms): 2,835 s on 16 vCPUs (Intel Xeon).", "r²SCAN+rVV10 force constants in VASP (100 atoms): 581 s on 16 vCPUs (AMD EPYC).", "r²SCAN+rVV10 elastic constants in VASP, 6 runs (100 atoms): 1,071 to 1,550 s each on 16 vCPUs (AMD EPYC, Intel Xeon).", "HSE06 levels in VASP, 4 runs (100 atoms): 186 to 227 s each on 16 vCPUs (AMD EPYC).", "r²SCAN optical spectrum in VASP, 4 runs (100 atoms): 560 to 883 s each on 16 vCPUs (AMD EPYC, Intel Xeon).", "r²SCAN response to a field in VASP, with no result, 3 runs: 5,016 to 10,720 s each on 16 vCPUs (AMD EPYC, Intel Xeon)."]}